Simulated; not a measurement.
{"molecule": "GaH2(OEt)", "what": "The cross section and rate for the ionisation of ethoxodihydridogallium by electrons, with its polarisability, in the gas", "formula": "C2H7GaO", "ligands": {"OEt": "ethoxo"}, "about": "Each species is calculated as one molecule in vacuum, in its lowest form found. Molecules are chosen to fill series, and some have never been made.", "series": ["The ions of MH2(OEt), in the gas", "The ions of Ga(OEt)X2, in the gas", "The ions of GaH2X, in the gas", "The ions of GaHₙ(OEt), in the gas", "The ions of GaH₃₋ₙ(OEt)ₙ, in the gas"], "method": {"structure": "The lowest form found of the neutral, a singlet, from starts that the learned potential OrbMol-v2 proposed. It was relaxed in ωB97X-D3(BJ), in PySCF.", "cross_section": "The binary-encounter-Bethe (BEB) model of Kim and Rudd (Phys. Rev. A 50, 3954), a formula with no fitted constant, on the binding and kinetic energies of Hartree–Fock orbitals from PySCF 2.15.1. Those are in def2-TZVP. The level with the largest share (80%) of the orbital that ωB97X-D3(BJ)'s ion lacks is moved to ωB97M-V's vertical ionisation energy, as is any that lies above that, and the others keep Hartree–Fock's energies, which are often too deep. The rates depend strongly on those levels, so they're rougher than the peak. It's the total over all the ions that a collision gives, but leaves out excitation followed by autoionisation. Orbitals of like energies are listed together. Atoms beyond Ne have that basis uncontracted, and SBKJC core potentials, after Huo and Kim (Chem. Phys. Lett. 319, 576). Ionisation from those cores is left out.", "on_G₀W₀'s_levels": "The same sum, on ωB97X-D3(BJ)'s orbitals in that basis, with their binding energies from PySCF's G₀W₀ (density-fitted, by analytic continuation), and with no level moved. Each estimates a band of the photoelectron spectrum, without spin–orbit coupling, though beyond about 20 eV a real band often breaks up into satellites. Levels that DFT puts deeper than 40 eV only keep DFT's energies, and are marked so. A level's make-up is Löwdin's, in the free atoms' orbitals.", "dipole_and_polarisability": "ωB97M-V without its VV10 term, in PySCF, with all electrons in x2c-TZVPPall and diffuse functions. The polarisability is the electronic part alone, from the dipole in small static fields."}, "checks_against_measurements": ["On 13 measured peak cross sections of main-group molecules (etchants, CO2 and halides of Si, Ga, Ge and Sn), BEB on Hartree–Fock's levels is off by a mean of 1.54 Å² (20.6%), and it misses the limits that were set beforehand (20% in values, 50% in their differences, and 85% of those with the right sign). Its mean signed error is -9.8%, and its largest is 3.71 Å². Its differences between related molecules are 38% off, and 10 of the 11 that are clearly not zero have the right sign. On those 13, BEB on G₀W₀'s levels is off by 22.7%, and misses the limits too. On 7 more (alcohols, oxides of nitrogen and C2H2), which are too few to judge, the two are off by 12.5% and 20.6%, or 16.1% and 19.5% with a rough value for SiMe4.", "The rates, and the cross sections away from the peak, aren't checked.", "On 240 measured photoelectron bands up to 20 eV, of 50 small closed-shell molecules with no metal (matched in order), G₀W₀ is off by a mean of 0.24 eV (1.6%) and at most 1.0 eV, which passes the limit of 3% that was set beforehand. On 58 measured first bands of closed shells, many with heavy atoms, G₀W₀ is off by a mean of 0.15 eV (1.3%) and at most 0.5 eV, which passes the limit of 3% that was set beforehand. Radicals' aren't checked.", "On 16 measured polarisabilities (of hydrides, halides, three metallocenes and OsO4), ωB97M-V is off by a mean of 0.31 Å³ (3.6%), which passes the limit of 6% that was set beforehand, as do its trends. It had no case like this one, so this counts as unchecked."], "vertical_ionisation_energy_eV": {"ωB97M-V": 10.02, "PBE0-D3(BJ)": 9.88, "r²SCAN-D4": 9.8, "B2GP-PLYP-D3(BJ)": 10.13, "CCSD(T)": 10.18}, "Hartree–Fock_orbitals_[binding_eV,kinetic_eV,electrons]": [[11.5, 50.7, 2, "moved to the ionisation energy"], [11.6, 45.2, 2], [12.0, 30.7, 2], [13.9, 33.5, 2], [14.1, 33.3, 2], [15.0, 35.8, 2], [15.6, 32.7, 2], [16.9, 34.2, 2], [18.0, 33.9, 2], [22.4, 40.6, 2], [27.1, 43.8, 2], [32.0, 345.7, 10], [35.8, 87.0, 2], [123.2, 166.7, 6], [179.2, 88.6, 2], [305.8, 436.0, 4], [558.5, 794.5, 2]], "BEB_cross_section_Å²": {"12 eV": 0.225, "15 eV": 1.12, "20 eV": 3.34, "30 eV": 6.69, "50 eV": 9.65, "70 eV": 10.4, "100 eV": 10.4, "200 eV": 8.54, "500 eV": 5.27, "1000 eV": 3.3}, "its_peak": {"eV": 80, "Å²": 10.5}, "BEB_rate_coefficient_for_Maxwellian_electrons_m³_per_s": {"kT = 2 eV": {"value": 1.8e-16, "with_the_methods'_highest_and_lowest_ionisation_energies": [1.7e-16, 1.9e-16]}, "kT = 3 eV": {"value": 1.6e-15, "with_the_methods'_highest_and_lowest_ionisation_energies": [1.6e-15, 1.7e-15]}, "kT = 5 eV": {"value": 1.2e-14, "with_the_methods'_highest_and_lowest_ionisation_energies": [1.2e-14, 1.2e-14]}, "kT = 10 eV": {"value": 6.6e-14, "with_the_methods'_highest_and_lowest_ionisation_energies": [6.6e-14, 6.7e-14]}}, "on_G₀W₀'s_levels": {"G₀W₀_levels_[binding_eV,kinetic_eV,electrons,make-up]": [[10.3, 56.4, 2, "66% O 2p"], [10.6, 54.3, 2, "58% O 2p, 27% H 1s"], [11.6, 27.0, 2, "59% H 1s, 28% Ga 4p"], [13.2, 35.5, 2, "38% H 1s, 37% C 2p"], [13.4, 33.9, 2, "44% C 2p, 35% H 1s"], [14.0, 40.4, 2, "45% C 2p, 24% O 2p"], [14.7, 30.7, 2, "41% C 2p, 29% H 1s"], [15.8, 32.2, 2, "50% C 2p, 23% H 1s"], [16.7, 34.0, 2, "29% C 2p, 26% O 2p"], [20.2, 44.3, 2, "31% C 2s, 31% H 1s"], [23.8, 63.6, 2, "46% C 2s, 25% H 1s"], [26.5, 344.5, 10, "97% Ga 3d"], [30.3, 76.4, 2, "62% O 2s"], [105.4, 165.6, 6, "100% Ga 3p", "DFT's"], [156.2, 87.9, 2, "99% Ga 3s", "DFT's"], [279.9, 435.5, 4, "99% C 1s", "DFT's"], [522.3, 793.9, 2, "100% O 1s", "DFT's"]], "BEB_cross_section_Å²": {"12 eV": 0.298, "15 eV": 1.39, "20 eV": 3.9, "30 eV": 7.53, "50 eV": 10.7, "70 eV": 11.5, "100 eV": 11.3, "200 eV": 9.33, "500 eV": 5.77, "1000 eV": 3.62}, "its_peak": {"eV": 79, "Å²": 11.5}, "BEB_rate_coefficient_for_Maxwellian_electrons_m³_per_s": {"kT = 2 eV": 2.1e-16, "kT = 3 eV": 1.9e-15, "kT = 5 eV": 1.4e-14, "kT = 10 eV": 7.5e-14}, "agreement": "Its first level, at 10.33 eV, is 3% above ωB97M-V's vertical ionisation energy. Its peak is 10% above that on Hartree–Fock's levels, and its rate at kT = 3 eV is 18% above theirs."}, "in_ωB97M-V": {"dipole_moment_D": 1.12, "mean_polarisability_Å³": 8.93}, "atoms_in_ωB97X-D3(BJ)_Å": "Ga 0.000 0.000 0.000; H -1.276 -0.611 0.662; H 0.647 -0.326 -1.373; C 1.283 0.986 3.297; C 0.424 1.649 2.232; O 0.839 1.265 0.934; H 1.002 1.336 4.294; H 2.337 1.216 3.128; H 1.160 -0.101 3.268; H -0.634 1.400 2.402; H 0.515 2.739 2.303", "run_times": ["ωB97X-D3(BJ) relaxations of a neutral species, with its vibrations, and its single points in four functionals and with spin–orbit coupling, and its ions at that structure, its Hartree–Fock orbitals and its dipole in small fields, in PySCF (11 atoms): 929 s on 4 vCPUs (AMD EPYC).", "ωB97X-D3(BJ) single points of a neutral and its cation, with the neutral's Hartree–Fock orbitals and G0W0 levels, in PySCF (11 atoms): 53 s on 4 vCPUs (AMD EPYC)."]}